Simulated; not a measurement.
{"formula": "Ta3FeRu2", "space_group": "P4/mmm", "property": "plasma frequency and Fermi velocity", "method": {"name": "r²SCAN", "program": "The DFT code and BoltzTraP2 26.3.1", "known_error": "In our tests on 28 metals, its plasma frequencies missed the measured ones by 13% in the median and were mostly too high, most of all in the magnets Fe and FeSn, at 1.7 and 2.6 times the measured."}, "notes": ["BoltzTraP2 interpolated the bands from 306 irreducible k-points. The sums over the Fermi surface are at 300 K, without spin–orbit coupling. The plasma frequency is Drude's, unscreened. All electrons are taken to have one mean free path λ, which isn't calculated. Correlations that make electrons heavier are left out.", "These are the figures of the magnetic order that is given, and can change much with that order.", "The remaining notes are on the crystal's structure and ground state.", "r²SCAN puts the magnetic metals Cr, Fe and Co too low in energy beside many of their compounds, so one that has been made can seem unstable, most of all where that element is among its competing phases.", "r²SCAN can give a metal moments that are too large, or that the real one lacks, and can choose the wrong order."], "values": {"plasma_frequency_eV": 3.66, "rms_fermi_velocity_1e5_m_per_s": 3.86, "resistivity_times_mean_free_path_1e-16_ohm_m2": 16.7, "lowest_plasma_frequency_eV": 2.57, "highest_plasma_frequency_eV": 4.1, "resistivity_times_mean_free_path_along_best_axis_1e-16_ohm_m2": 13.3, "resistivity_times_mean_free_path_along_worst_axis_1e-16_ohm_m2": 33.5}, "structure": {"cell": {"a": 3.1, "c": 9.572}, "sites": [["Ta", "1a", 0, 0, 0], ["Ta", "2g", 0, 0, 0.3428], ["Fe", "1d", 0.5, 0.5, 0.5], ["Ru", "2h", 0.5, 0.5, 0.1649]], "relaxed_in": "r²SCAN", "starting_structure": "a calculated one from the Alexandria database"}, "ground_state": {"method": "r²SCAN", "program": "dft", "energy_above_hull_meV_per_atom": 32, "magnetic_order": "antiferromagnetic"}, "notes_on_the_results": {"notes": ["The plasma frequency is 4.10 eV in the ab plane and 2.57 along c, with a root mean square of 3.66. On their own k-mesh, these sums have 0.53 states per eV and atom at the Fermi level.", "The resistivity times λ is 13.3 × 10⁻¹⁶ Ω m² in the ab plane and 33.5 along c, with a harmonic mean of 16.7."]}, "run_times": {"this_property": ["r²SCAN single point with band energies, 5 runs (12 atoms, 512 k-points, spin-polarised): from 37 s (bands at 63 k-points) to 86 s (bands at 320 k-points) on 16 vCPUs (Intel Xeon), summing to 4.7 min.", "BoltzTraP2, band interpolation and Boltzmann transport, 3 runs (12 atoms, 24 bands): from 7 s (63 irreducible k-points) to 9 s (306 irreducible k-points) on 4 vCPUs (Intel Xeon), summing to 23 s.", "Together these used 77 vCPU-minutes."]}}